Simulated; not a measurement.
{"formula": "Na4TlIn3O8", "space_group": "R-3m", "property": "phonon spectrum", "method": {"name": "harmonic phonons by finite displacements in r²SCAN", "program": "The DFT code for the forces and phonopy 4.13 for the interpolation, with our own scripts for the force constants and sums", "known_error": "In our tests of r²SCAN on insulators without moments, the highest optical frequency at Γ, without any longitudinal shift, was typically 1.3% from the measured one (91 crystals) and the entropy at 298 K 1.2% (62), with nine in ten within about 6 and 4%, but one soft polar mode was 30% too low."}, "notes": ["The force constants are from frozen waves at 4 distinct wavevectors, on a superlattice that is at least 13 Å across.", "The LO–TO splitting is from Born charges and ε∞ found by perturbation theory with r²SCAN.", "The optical frequencies at Γ are without the shift of the longitudinal modes.", "The sums over the modes are given whether or not the crystal survives to each temperature, and leave out anharmonicity and thermal expansion.", "An instability between the calculated wavevectors could be missed, as could a weak one to a uniform strain.", "The Debye temperature is that of a Debye spectrum with the same mean frequency, and can lie far from the usual one, which rests on the sound waves.", "The dispersion's lines are in the reciprocal axes of the conventional cell, and run from Γ up to the wave that doubles the primitive cell. A point with * is interpolated, which is least sure for the lowest branches, and can make a real mode imaginary. At ζ = 0 the longitudinal modes have their shift for that direction.", "Wavevectors q are in the reciprocal axes of the conventional cell.", "The vibrations are calculated without spin–orbit coupling, which can shift them with such heavy atoms.", "The remaining notes are on the crystal's structure and ground state.", "The gap of an oxide of Zn, Cd, In or tetravalent Sn in r²SCAN is often half the real one."], "structure": {"cell": {"a": 6.545, "c": 16.347}, "sites": [["Na", "3a", 0, 0, 0], ["Na", "9e", 0.5, 0, 0], ["Tl", "3b", 0, 0, 0.5], ["In", "9d", 0.5, 0, 0.5], ["O", "6c", 0, 0, 0.238], ["O", "18h", 0.1614, 0.8386, 0.094]], "relaxed_in": "r²SCAN", "starting_structure": "a calculated one from the Alexandria database"}, "values": {"has_imaginary_modes": false, "highest_frequency_cm-1": 530, "optical_frequencies_at_gamma_cm-1": [81, 113, 113, 117, 117, 136, 147, 147, 158, 168, 168, 182, 182, 195, 231, 232, 232, 255, 260, 260, 274, 286, 286, 299, 304, 304, 316, 316, 330, 338, 338, 380, 380, 381, 384, 385, 385, 395, 455, 455, 460, 480, 499, 499, 499], "highest_longitudinal_frequency_at_gamma_cm-1": 530, "frequencies_at_zone_boundary_cm-1": {"q = (0, 0, 3/2)": [56, 56, 87, 113, 118, 118, 134, 134, 134, 134, 136, 156, 164, 164, 212, 212, 217, 217, 227, 231, 236, 236, 239, 265, 297, 297, 306, 306, 308, 315, 315, 367, 374, 374, 376, 379, 379, 391, 391, 398, 448, 448, 453, 491, 491, 491, 495, 508], "q = (1/2, 0, 1/2)": [68, 82, 85, 94, 100, 112, 127, 147, 157, 166, 168, 168, 169, 178, 185, 191, 191, 206, 220, 226, 232, 233, 237, 253, 290, 298, 339, 341, 342, 344, 345, 353, 354, 356, 360, 367, 386, 390, 410, 415, 456, 459, 460, 461, 481, 482, 517, 519], "q = (0, 1/2, 1)": [73, 88, 95, 102, 110, 120, 124, 149, 156, 159, 163, 164, 184, 186, 187, 189, 205, 208, 216, 219, 220, 226, 236, 249, 288, 298, 316, 324, 347, 348, 354, 357, 367, 371, 375, 376, 409, 415, 425, 432, 434, 440, 459, 468, 485, 486, 494, 496]}, "dispersion_cm-1": {"(ζ, 0, 0)": {"ζ = 0": [0, 0, 0, 81, 113, 113, 117, 117, 136, 147, 148, 158, 168, 168, 182, 182, 195, 231, 232, 232, 255, 260, 260, 274, 286, 286, 299, 304, 304, 315, 330, 338, 338, 380, 380, 381, 384, 385, 385, 395, 455, 455, 460, 480, 498, 499, 499, 530], "ζ = 3/4*": [64, 73, 90, 102, 112, 118, 122, 132, 139, 147, 158, 160, 168, 176, 192, 195, 210, 223, 223, 224, 229, 238, 244, 255, 292, 302, 315, 322, 322, 335, 347, 349, 354, 364, 371, 379, 384, 404, 407, 414, 443, 449, 452, 483, 488, 489, 502, 508], "ζ = 3/2": [73, 88, 95, 102, 110, 120, 124, 149, 156, 159, 163, 164, 184, 186, 187, 189, 205, 208, 216, 219, 220, 226, 236, 249, 288, 298, 316, 324, 347, 348, 354, 357, 367, 371, 375, 376, 409, 415, 425, 432, 434, 440, 459, 468, 485, 486, 494, 496]}, "(ζ, ζ, 0)": {"ζ = 0": [0, 0, 0, 81, 113, 113, 117, 117, 136, 147, 148, 158, 168, 168, 182, 182, 195, 231, 232, 232, 255, 260, 260, 274, 286, 286, 299, 304, 304, 315, 330, 338, 338, 380, 380, 381, 384, 385, 385, 395, 455, 455, 460, 480, 498, 499, 499, 530], "ζ = 1/3*": [71, 93, 98, 104, 107, 117, 123, 152, 153, 158, 167, 168, 173, 182, 188, 194, 203, 204, 217, 218, 222, 229, 233, 250, 321, 325, 326, 332, 336, 339, 344, 347, 347, 350, 351, 391, 405, 408, 418, 438, 443, 448, 462, 464, 470, 496, 498, 508], "ζ = 1/2": [73, 88, 95, 102, 110, 120, 124, 149, 156, 159, 163, 164, 184, 186, 187, 189, 205, 208, 216, 219, 220, 226, 236, 249, 288, 298, 316, 324, 347, 348, 354, 357, 367, 371, 375, 376, 409, 415, 425, 432, 434, 440, 459, 468, 485, 486, 494, 496]}, "(0, 0, ζ)": {"ζ = 0": [0, 0, 0, 82, 113, 113, 117, 117, 136, 147, 147, 158, 168, 168, 182, 182, 197, 232, 232, 233, 260, 260, 273, 286, 286, 294, 299, 304, 304, 315, 315, 330, 338, 338, 380, 380, 381, 385, 385, 388, 455, 455, 459, 480, 498, 499, 499, 515], "ζ = 3/4*": [39, 39, 67, 92, 117, 117, 124, 124, 136, 141, 141, 157, 166, 166, 192, 192, 207, 227, 227, 230, 250, 250, 262, 280, 291, 291, 304, 305, 305, 316, 316, 348, 355, 355, 378, 382, 382, 387, 387, 394, 452, 452, 456, 487, 495, 495, 496, 512], "ζ = 3/2": [56, 56, 87, 113, 118, 118, 134, 134, 134, 134, 136, 156, 164, 164, 212, 212, 217, 217, 227, 231, 236, 236, 239, 265, 297, 297, 306, 306, 308, 315, 315, 367, 374, 374, 376, 379, 379, 391, 391, 398, 448, 448, 453, 491, 491, 491, 495, 508]}}, "density_of_states": {"bin_width_cm-1": 40, "percent_of_modes": [0, 3, 10, 9, 12, 12, 4, 6, 13, 9, 5, 8, 8, 0]}, "mean_frequency_cm-1": 281, "mean_frequency_by_element_cm-1": {"Na": 201, "Tl": 120, "In": 172, "O": 383}, "debye_temperature_of_the_mean_frequency_K": 539, "widest_gap_cm-1": 0, "zero_point_energy_meV_per_atom": 52.3, "vibrational_free_energy_meV_per_atom": {"50 K": 52, "100 K": 50, "200 K": 40, "298 K": 20, "600 K": -78, "1000 K": -266}, "vibrational_entropy_J_per_K_mol_atoms": {"50 K": 1.4, "100 K": 5.6, "200 K": 15.0, "298 K": 22.8, "600 K": 38.6, "1000 K": 51.0}, "isochoric_heat_capacity_J_per_K_mol_atoms": {"50 K": 3.3, "100 K": 9.5, "200 K": 17.6, "298 K": 21.0, "600 K": 23.8, "1000 K": 24.5}, "isochoric_specific_heat_at_298_K_J_per_g_K": 0.437, "mean_on_site_force_constant_N_per_m": {"Na": 58, "Tl": 244, "In": 254, "O": 145}, "rms_displacement_along_one_axis_at_298_K_Å": {"Na": 0.102, "Tl": 0.069, "In": 0.067, "O": 0.079}, "rms_displacement_along_one_axis_at_0_K_Å": {"Na": 0.062, "Tl": 0.029, "In": 0.033, "O": 0.056}, "rms_displacement_by_axis_at_298_K_Å": {"Na": {"c": 0.094, "perpendicular to c": 0.106}, "Tl": {"c": 0.084, "perpendicular to c": 0.061}, "In": {"c": 0.078, "perpendicular to c": 0.061}, "O": {"c": 0.082, "perpendicular to c": 0.077}}}, "ground_state": {"method": "r²SCAN", "program": "dft", "energy_above_hull_meV_per_atom": 5, "magnetic_order": "none"}, "notes_on_the_results": {"notes": ["The zone's boundary is listed only where a wave doubles the cell. The softest mode there has 50% of its kinetic energy on In, 36% on Tl and 14% on O, and moves the atoms mostly perpendicular to c. Tl moves furthest.", "The spectrum has no gap wider than 6 cm⁻¹."]}, "run_times": {"this_property": ["r²SCAN single point (16 atoms, 128 k-points): 14 s on 4 vCPUs (Intel Xeon).", "r²SCAN single point, 53 runs: from 6 s (16 atoms, 128 k-points) to 69 s (32 atoms, 64 k-points) on 16 vCPUs, summing to 22 min.", "r²SCAN DFPT permittivity and Born charges with their ground state (16 atoms, 4×4×4 k-mesh, further k-points of its own for the field's response): 40 s on 16 vCPUs (Intel Xeon).", "phonopy, phonon spectrum and thermal properties from given force constants (16 atoms): 15 s on 4 vCPUs (Intel Xeon).", "phonopy, phonon density of states from given force constants (16 atoms): 7 s on 4 vCPUs (Intel Xeon).", "phonopy, phonon dispersion from given force constants (16 atoms): 2 s on 4 vCPUs (Intel Xeon).", "Together these used 6.0 vCPU-hours."]}}